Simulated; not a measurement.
{"series": "N crossing amorphous mononitrides", "what_changes": "the metal", "about": "These values are gathered from the members' own records, and the series may have further members that aren't given here. A pair of members is compared in the methods that have both. The methods disagree on it if two put it in opposite orders, each by more than any stated margin, and it's otherwise too close to tell if one is within that margin. Signs are counted likewise. A percentage is null where the mean size is within the margin. Agreement between methods doesn't show that they're right.", "quantities": [{"quantity": "the solution energy at a cell's lowest site, from the element's gas (or diamond, or α-boron), in eV", "methods_and_checks": ["Plane-wave PAW DFT in VASP 6.6.1, as means over periodic cells of 100 to 120 atoms that learned potentials quenched. The learned potential PET-MAD-S 1.6 mapped the guest's sites and hops. r²SCAN chose among them, and relaxed the lowest site and the highest saddle. PBEsol and RPBE are single points on those structures, scaled to their own volumes of the host, and may themselves prefer others. No value includes vibrations, and the search can miss a lower site or chain. Between the cells of one glass, the activation energy of diffusion has a standard deviation of about 15%. The solution energy's is 0.06 eV for H in alloys and 0.2 eV in nitrides and carbides (of a typical 0.4 eV), 0.2 to 0.3 eV for N, O and F (about 10%), 0.3 to 0.4 eV for B, C and Cl (35 to 50%), and 0.2, 0.45 and 0.7 eV for He, S and Ar (about 20%). Br's is 0.7 eV, as large as its typical value. A smaller difference between two hosts may be chance. This sort of case hasn't been checked against measurements. For H in metallic glasses, the same calculation mostly gave barriers that were too high, by 30 to 80%, and too low a D."], "members": [{"member": "amorphous TiN", "note": "The chain is one on which the added N atom itself travels. Trading places with the host's own N wasn't searched, and may be easier. Its record lists doubts.", "r²SCAN": -2.39, "PBEsol": -2.22, "RPBE": -1.63}, {"member": "amorphous MoN", "note": "The mean activation energies are over only 1 of the 3 cells. The chain is one on which the added N atom itself travels. Trading places with the host's own N wasn't searched, and may be easier. Its record lists doubts.", "r²SCAN": -0.72, "PBEsol": -0.9, "RPBE": -0.12}, {"member": "amorphous TaN", "note": "The chain is one on which the added N atom itself travels. Trading places with the host's own N wasn't searched, and may be easier. Its record lists doubts.", "r²SCAN": -1.87, "PBEsol": -1.94, "RPBE": -1.23}, {"member": "amorphous WN", "note": "The mean activation energies are over only 2 of the 3 cells. The chain is one on which the added N atom itself travels. Trading places with the host's own N wasn't searched, and may be easier. Its record lists doubts.", "r²SCAN": -0.59, "PBEsol": -0.74, "RPBE": -0.08}], "agreement": {"margin": 0.05, "all methods": {"on_each_member's_sign": {"agree": 4, "disagree": 0}, "on_each_pair's_order": {"agree": 5, "disagree": 0, "too_close_to_tell": 1}}, "PBEsol against r²SCAN": {"on_each_member's_sign": {"agree": 4, "disagree": 0}, "on_each_pair's_order": {"agree": 6, "disagree": 0}, "mean_difference": -0.0575, "mean_absolute_difference_as_percent_of_the_mean_size": 10.2, "mean_absolute_difference_in_changes_between_members_as_percent_of_their_mean_size": 17.3}, "RPBE against r²SCAN": {"on_each_member's_sign": {"agree": 4, "disagree": 0}, "on_each_pair's_order": {"agree": 5, "disagree": 0, "too_close_to_tell": 1}, "mean_difference": 0.628, "mean_absolute_difference_as_percent_of_the_mean_size": 45.1, "mean_absolute_difference_in_changes_between_members_as_percent_of_their_mean_size": 12.1}}}, {"quantity": "the activation energy of permeation: the highest saddle on the lowest endless chain, from the element's gas (or diamond, or α-boron), in eV", "methods_and_checks": ["Plane-wave PAW DFT in VASP 6.6.1, as means over periodic cells of 100 to 120 atoms that learned potentials quenched. The learned potential PET-MAD-S 1.6 mapped the guest's sites and hops. r²SCAN chose among them, and relaxed the lowest site and the highest saddle. PBEsol and RPBE are single points on those structures, scaled to their own volumes of the host, and may themselves prefer others. No value includes vibrations, and the search can miss a lower site or chain. Between the cells of one glass, the activation energy of diffusion has a standard deviation of about 15%. The solution energy's is 0.06 eV for H in alloys and 0.2 eV in nitrides and carbides (of a typical 0.4 eV), 0.2 to 0.3 eV for N, O and F (about 10%), 0.3 to 0.4 eV for B, C and Cl (35 to 50%), and 0.2, 0.45 and 0.7 eV for He, S and Ar (about 20%). Br's is 0.7 eV, as large as its typical value. A smaller difference between two hosts may be chance. This sort of case hasn't been checked against measurements. For H in metallic glasses, the same calculation mostly gave barriers that were too high, by 30 to 80%, and too low a D."], "members": [{"member": "amorphous TiN", "note": "The chain is one on which the added N atom itself travels. Trading places with the host's own N wasn't searched, and may be easier. Its record lists doubts.", "r²SCAN": 1.25, "PBEsol": 1.06, "RPBE": 1.64}, {"member": "amorphous MoN", "note": "The mean activation energies are over only 1 of the 3 cells. The chain is one on which the added N atom itself travels. Trading places with the host's own N wasn't searched, and may be easier. Its record lists doubts.", "r²SCAN": 1.8, "PBEsol": 1.69, "RPBE": 2.19}, {"member": "amorphous TaN", "note": "The chain is one on which the added N atom itself travels. Trading places with the host's own N wasn't searched, and may be easier. Its record lists doubts.", "r²SCAN": 1.25, "PBEsol": 1.3, "RPBE": 1.63}, {"member": "amorphous WN", "note": "The mean activation energies are over only 2 of the 3 cells. The chain is one on which the added N atom itself travels. Trading places with the host's own N wasn't searched, and may be easier. Its record lists doubts.", "r²SCAN": 2.19, "PBEsol": 1.7, "RPBE": 2.46}], "agreement": {"margin": 0.05, "all methods": {"on_each_member's_sign": {"agree": 4, "disagree": 0}, "on_each_pair's_order": {"agree": 4, "disagree": 0, "too_close_to_tell": 2}}, "PBEsol against r²SCAN": {"on_each_member's_sign": {"agree": 4, "disagree": 0}, "on_each_pair's_order": {"agree": 4, "disagree": 0, "too_close_to_tell": 2}, "mean_difference": -0.185, "mean_absolute_difference_as_percent_of_the_mean_size": 12.9, "mean_absolute_difference_in_changes_between_members_as_percent_of_their_mean_size": 50.4}, "RPBE against r²SCAN": {"on_each_member's_sign": {"agree": 4, "disagree": 0}, "on_each_pair's_order": {"agree": 5, "disagree": 0, "too_close_to_tell": 1}, "mean_difference": 0.357, "mean_absolute_difference_as_percent_of_the_mean_size": 22.0, "mean_absolute_difference_in_changes_between_members_as_percent_of_their_mean_size": 11.0}}}, {"quantity": "the activation energy of diffusion: the highest saddle on the lowest endless chain, over the lowest site, in eV", "methods_and_checks": ["Plane-wave PAW DFT in VASP 6.6.1, as means over periodic cells of 100 to 120 atoms that learned potentials quenched. The learned potential PET-MAD-S 1.6 mapped the guest's sites and hops. r²SCAN chose among them, and relaxed the lowest site and the highest saddle. PBEsol and RPBE are single points on those structures, scaled to their own volumes of the host, and may themselves prefer others. No value includes vibrations, and the search can miss a lower site or chain. Between the cells of one glass, the activation energy of diffusion has a standard deviation of about 15%. The solution energy's is 0.06 eV for H in alloys and 0.2 eV in nitrides and carbides (of a typical 0.4 eV), 0.2 to 0.3 eV for N, O and F (about 10%), 0.3 to 0.4 eV for B, C and Cl (35 to 50%), and 0.2, 0.45 and 0.7 eV for He, S and Ar (about 20%). Br's is 0.7 eV, as large as its typical value. A smaller difference between two hosts may be chance. This sort of case hasn't been checked against measurements. For H in metallic glasses, the same calculation mostly gave barriers that were too high, by 30 to 80%, and too low a D."], "members": [{"member": "amorphous TiN", "note": "The chain is one on which the added N atom itself travels. Trading places with the host's own N wasn't searched, and may be easier. Its record lists doubts.", "r²SCAN": 3.64, "PBEsol": 3.28, "RPBE": 3.27}, {"member": "amorphous MoN", "note": "The mean activation energies are over only 1 of the 3 cells. The chain is one on which the added N atom itself travels. Trading places with the host's own N wasn't searched, and may be easier. Its record lists doubts.", "r²SCAN": 2.5, "PBEsol": 2.64, "RPBE": 2.3}, {"member": "amorphous TaN", "note": "The chain is one on which the added N atom itself travels. Trading places with the host's own N wasn't searched, and may be easier. Its record lists doubts.", "r²SCAN": 3.12, "PBEsol": 3.24, "RPBE": 2.86}, {"member": "amorphous WN", "note": "The mean activation energies are over only 2 of the 3 cells. The chain is one on which the added N atom itself travels. Trading places with the host's own N wasn't searched, and may be easier. Its record lists doubts.", "r²SCAN": 2.76, "PBEsol": 2.37, "RPBE": 2.53}], "agreement": {"margin": 0.05, "all methods": {"on_each_member's_sign": {"agree": 4, "disagree": 0}, "on_each_pair's_order": {"agree": 4, "disagree": 1, "too_close_to_tell": 1}}, "PBEsol against r²SCAN": {"on_each_member's_sign": {"agree": 4, "disagree": 0}, "on_each_pair's_order": {"agree": 4, "disagree": 1, "too_close_to_tell": 1}, "mean_difference": -0.122, "mean_absolute_difference_as_percent_of_the_mean_size": 8.4, "mean_absolute_difference_in_changes_between_members_as_percent_of_their_mean_size": 54.8}, "RPBE against r²SCAN": {"on_each_member's_sign": {"agree": 4, "disagree": 0}, "on_each_pair's_order": {"agree": 6, "disagree": 0}, "mean_difference": -0.265, "mean_absolute_difference_as_percent_of_the_mean_size": 8.8, "mean_absolute_difference_in_changes_between_members_as_percent_of_their_mean_size": 14.3}}}]}